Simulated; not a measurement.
{"formula": "C8H8I2", "space_group": "P2_1/c", "property": "electric field gradients and quadrupole couplings", "method": {"name": "r²SCAN+rVV10", "program": "dft", "known_error": "In our tests on 74 crystals, 83 quadrupole couplings of various elements lay typically 10% from the measured ones, and within 25% four times in five, though small ones can be far off."}, "notes": ["The gradients are for atoms at rest. Vzz is the tensor's principal value of largest size. A coupling is the size of eQVzz/h, for the isotope's tabulated quadrupole moment Q (Stone, IAEA, INDC(NDS)-0833, 2021). A site's number counts its element's sites in the structure's order.", "Spin–orbit coupling is left out, which can move the gradients at and beside I. In our tests it moved some heavy elements' by next to nothing, and Bi's in Bi₂Se₃ by over half.", "Our tests had no ²H. Where water or a CH₃, NH₃ or NH₄ group turns, a measured coupling is an average, and can be far smaller.", "The remaining notes are on the crystal's structure and ground state.", "In a crystal of molecules, the gap in r²SCAN+rVV10 was typically 35 to 45% narrower than by G₀W₀ in our tests.", "With spin–orbit coupling a gap in r²SCAN+rVV10 is usually too narrow, so it needn't be nearer the real one than the gap without."], "structure": {"cell": {"a": 9.068, "b": 4.53, "c": 11.217, "beta": 100.38}, "sites": [["C", "4e", 0.0164, 0.1934, 0.0977], ["C", "4e", 0.1249, 0.6543, 0.4745], ["C", "4e", 0.1397, 0.0418, 0.0722], ["C", "4e", 0.2551, 0.6761, 0.9498], ["H", "4e", 0.0299, 0.1528, 0.6732], ["H", "4e", 0.2492, 0.0757, 0.1281], ["H", "4e", 0.2248, 0.027, 0.3999], ["H", "4e", 0.34, 0.6361, 0.0299], ["I", "4e", 0.3816, 0.5795, 0.3305]], "relaxed_in": "r²SCAN+rVV10", "starting_structure": "a measured one from the Crystallography Open Database"}, "values": {"sites": {"C1": {"Vzz_1e21_V_per_m2": 2.88, "asymmetry": 0.18}, "C2": {"Vzz_1e21_V_per_m2": 2.56, "asymmetry": 0.51}, "C3": {"Vzz_1e21_V_per_m2": 2.98, "asymmetry": 0.12}, "C4": {"Vzz_1e21_V_per_m2": 4.16, "asymmetry": 0.2}, "H1": {"Vzz_1e21_V_per_m2": 2.83, "asymmetry": 0.07, "isotope": "2H", "quadrupole_coupling_size_MHz": 0.195, "highest_NQR_line_MHz": 0.15}, "H2": {"Vzz_1e21_V_per_m2": 2.84, "asymmetry": 0.07, "isotope": "2H", "quadrupole_coupling_size_MHz": 0.196, "highest_NQR_line_MHz": 0.15}, "H3": {"Vzz_1e21_V_per_m2": 2.79, "asymmetry": 0.02, "isotope": "2H", "quadrupole_coupling_size_MHz": 0.193, "highest_NQR_line_MHz": 0.145}, "H4": {"Vzz_1e21_V_per_m2": 2.77, "asymmetry": 0.02, "isotope": "2H", "quadrupole_coupling_size_MHz": 0.191, "highest_NQR_line_MHz": 0.144}, "I": {"Vzz_1e21_V_per_m2": 99.2, "asymmetry": 0.09, "Vzz_axis": "towards a neighbouring C", "isotope": "127I", "quadrupole_coupling_size_MHz": 1650, "highest_NQR_line_MHz": 494}}}, "ground_state": {"method": "r²SCAN+rVV10", "program": "dft", "energy_above_hull_meV_per_atom": 130, "magnetic_order": "none"}, "notes_on_the_results": {"notes": ["Among the atoms of I, Vzz lies along 2 different directions.", "By Löwdin's projections, I's p orbital along the axis of Vzz holds 1.17 electrons, and the two across it 1.95 each on average. These counts move charge from anions to cations, so they compare only between sites with like neighbours, and to about 0.03 electron. In our tests such counts followed large changes of a gradient, but not always those of about 10%."]}, "run_times": {"this_property": ["r²SCAN+rVV10 single point with electric field gradients (36 atoms, 80 k-points): 14 s on 16 vCPUs (AMD EPYC).", "r²SCAN+rVV10 single point (36 atoms, 80 k-points): 16 s on 16 vCPUs (AMD EPYC).", "Together these used 8.0 vCPU-minutes."]}}